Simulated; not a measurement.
{"property": "capture of carriers at a defect's level", "host": "Hf₀.₅Zr₀.₅O₂ in hafnia's polar orthorhombic form, with Hf and Zr in alternate (001) planes", "formula": "HfZrO4", "space_group": "Pc", "defect": "F on a site of O next to Ta on a site of Hf", "symbol": "F_O–Ta_Hf", "level": "(+2/+1)", "lies_on": "site 2 of O's 4 kinds (2 Hf and 1 Zr at a mean 2.11 Å in the crystal)", "series": ["Capture at the levels of F_O–Ta_Hf in Hf₀.₅Zr₀.₅O₂ in hafnia's polar orthorhombic form, with Hf and Zr in alternate (001) planes", "Capture at the (+2/+1) level of F_O in Hf₀.₅Zr₀.₅O₂ in hafnia's polar orthorhombic form, with Hf and Zr in alternate (001) planes, alone and with a neighbouring defect", "Capture at the (+2/+1) level of Ta_Hf in Hf₀.₅Zr₀.₅O₂ in hafnia's polar orthorhombic form, with Hf and Zr in alternate (001) planes, alone and with a neighbouring defect"], "method": "Every value is calculated by DFT, and not measured, in our plane-wave PAW DFT code. Each is under its method's name: the screened hybrid HSE06; DD-r²SCAN, which is r²SCAN with a share of 1/ε∞ = 0.205 of unscreened exact exchange; the middle-range hybrid HISS; or plain r²SCAN, whose gap is too narrow. The cell has 144 sites, on r²SCAN's lattice, with one mean-value k-point and smooth cutoffs centred on 510 eV (HSE06 and HISS) and 570 eV (DD-r²SCAN and r²SCAN). Each charge's start came from a search of many sites, shapes and spins in r²SCAN and HSE06, on an earlier build. HSE06 relaxed those starts. To find two states that a downhill path joins, one charge's structure is then given the other charge and relaxed. Each method relaxed both states at those spins, and followed each along the line through the minima, with closed shells kept unpolarised. Lower electronic states were searched for at both minima's structures, and not at the other points. The points take a looser SCF tolerance than the default, which moved a test's energy by under 0.2 meV. Where the carrier leaves its orbital on the defect, the difference of the two curves is extended as a straight line. Levels have Kumagai and Oba's correction (Phys. Rev. B 89, 195205), and count from that method's own band edges. The ions beyond the cell are added, as a second vibration that a point charge displaces, to the relaxation energies, Huang–Rhys factors, light, barriers and cross-sections. Cross-sections follow Alkauskas, Yan and Van de Walle (Phys. Rev. B 90, 075202), on each method's anharmonic curves. All take HSE06's electron–phonon coupling with the bands within 26 meV of the edge, uncorrected for the cell's charge, and a point charge's Sommerfeld factor at HSE06's harmonic mean mass. That analysis is by our own code. There is no spin–orbit coupling, dispersion term, vibrational entropy or narrowing of the gap by vibrations.", "lab_check": {"result": "This kind missed most of the marks that were set before it was compared with measurements. Only its levels passed. The figures are HSE06's, mostly for Si, Ge and GaN, and no gate oxide or silicon nitride was checked.", "levels": "Passed in HSE06 and DD-r²SCAN, and missed in the other two. 55 of 57 were found, and missed by 0.13 eV on average (10% of the gap), and by up to 0.67. DD-r²SCAN's missed by 0.13, HISS's by 0.18 and r²SCAN's by 0.28. Differences within a host missed by 0.14 eV, which is 90% of their mean size, though those over 0.2 eV had the right sign in 93% of pairs. The only three in oxides (Ga₂O₃ and ZnO) were all about 0.4 eV too shallow (34 to 71% of their depth). HSE06's gaps of GaN and AlN are 8% too narrow, and the other hybrids' 5 to 16% too wide. Oxides' gaps may be further off.", "relaxation_energies": "Missed. 20 were too large by 0.17 eV on average (53% of the measured mean), as an offset and not a factor, and the other hybrids' were larger still. In GaN about 0.07 eV of that comes from how the measured ones are defined. Changes within a host were good to 28%, and those over 0.1 eV had the right sign in 96% of pairs. Ten phonon energies were 37% too low, largely as they leave out the ions beyond the cell.", "light": "Missed. All 16 energies were too low, by 0.45 eV on average (17%; DD-r²SCAN's missed by 12% and HISS's by 11%) and by up to 1.3 in ZnO, though changes over 0.2 eV within a host all had the right sign. Ten widths in GaN were within 11% on average, but their order was unreliable.", "cross_sections": "Missed badly. 30 of 44 got a value. The 16 that release under three times their relaxation energy were off by a median factor of 10, and by up to 10⁵. The other 14 were off by a median factor of about 6,000, and by up to 10¹⁰ or more, nearly all too low, as were all 7 at attractive centres.", "barriers": "Missed. The cross-sections' own had a value for only 11, which missed by 0.02 eV on average, or as much as their size. Of the 16 classical barriers on the curves, 8 were under 0.1 eV, and the rest were 0.12 to 2.3 eV. So a high barrier or a small cross-section here doesn't show that the real capture is slow."}, "known_error": "A random sample, of 69 levels of 25 defects, was repeated in HSE06 in a cell about twice as large, at one k-point. In gaps over 2 eV the levels moved by 0.3% of the gap on average, the relaxation energies by 1.5% of their mean and the barriers by 5% of theirs. In narrower gaps those were 1.3%, 7% and 27%, the last mostly in a few cases. Cross-sections typically moved under twofold, but at worst by over 10⁵ (in Ge). By the later, fuller set of those repeats, about one in nine distances between the minima, and one in seven Huang–Rhys factors, moved by 10% or more. Searching 26 crossings in all coordinates changed their barriers by about 20% of their mean, and lowered 5 by over 0.1 eV. In a small cell, VASP's HSE06 repeated 172 sums of the two relaxation energies to 0.3% of their mean in the wider gaps, and to 0.5% in the narrower. In one more it ended in another electronic state, and was 55% higher. A barrier that rests on an extended curve is rough. Searching 61 defects again, with three times the random moves, found a lower state at 7 of their 183 stable charges (4%).", "definitions": "Q is the mass-weighted distance along the straight line from the higher charge's minimum (x = 0) to the lower's (x = 1). A charge's relaxation energy is its energy at the other's structure above its own minimum. Its phonon energy is from the cell's curvature along Q about that minimum, and its Huang–Rhys factor counts the phonons in its relaxation. A barrier on the curves is the least classical energy at which the two states meet, with the carrier at its band's edge. Tunnelling or a crossing off the line can make a real activation energy far lower, and a repulsive centre's field adds to it. Marcus's is (released − λ)²/4λ, for the mean relaxation energy λ, where the two are within twofold. A capture is inverted if it releases more than the final charge's relaxation energy. Light's energies are vertical ones, between the level and that band's edge. They're given where they lie in the gap and both charges keep the carrier on the defect, and don't show that it glows. A width is at half height, for a Gaussian. It takes one vibration along the line for all those in the cell, and so is narrower than they would give wherever soft and stiff ones both take part. A cross-section is for direct capture by many phonons alone, into one final structure, and is the coefficient over √(3kT/m), with the density-of-states mass. It leaves out capture through excited or hydrogen-like states, other vibrations, Auger capture and light, so a real one can be far larger. The carrier is taken to be in its band, though many oxides trap holes by themselves. A host's atom between the sites, with an empty site beside it, has sometimes just swung aside by about 1 Å, with its bonds whole. A small v is a vacancy.", "notes_with_values_in_HSE06_unless_they_name_another_method": ["In this host HSE06 traps a hole with no defect, about 0.35 eV from its band's edge. So a defect binds one only by as much as its level is deeper than that.", "Some of these results are doubtful; see the notes after them."], "band_gap_eV": {"HSE06": 5.62, "DD-r²SCAN": 6.33, "HISS": 6.49, "r²SCAN": 4.47}, "level_above_valence_band_eV": {"HSE06": 4.48, "DD-r²SCAN": 4.79, "HISS": 4.96, "r²SCAN": 3.74}, "distance_between_the_minima_u½Å": {"HSE06": 1.89, "DD-r²SCAN": 1.9, "HISS": 1.78, "r²SCAN": 1.81}, "longest_move_of_an_atom_Å": {"HSE06": 0.13, "DD-r²SCAN": 0.13, "HISS": 0.12, "r²SCAN": 0.13}, "part_of_each_relaxation_energy_from_ions_beyond_the_cell_eV": 0.29, "states": [{"charge": 2, "net_spin_μB": 0, "structure_in_HSE06": "One F lies on a 3-fold site of O, with 1 Hf at 2.14 Å, 1 Ta at 2.30 Å, 1 Zr at 2.31 Å and 5 O at 2.43 to 2.75 Å. One Ta lies on a 7-fold site of Hf, with 6 O at 1.90 to 2.16 Å and 1 F at 2.30 Å. Those two atoms are 2.30 Å apart.", "relaxation_energy_eV": {"HSE06": 1.02, "DD-r²SCAN": 1.06, "HISS": 1.1, "r²SCAN": 0.91}, "phonon_energy_meV": {"HSE06": 42, "DD-r²SCAN": 43, "HISS": 47, "r²SCAN": 40}, "Huang_Rhys_factor": {"HSE06": 21.0, "DD-r²SCAN": 21.0, "HISS": 21.0, "r²SCAN": 19.0}}, {"charge": 1, "net_spin_μB": 1, "structure_in_HSE06": "One F lies on a 3-fold site of O, with 1 Hf at 2.13 Å, 1 Zr at 2.28 Å, 1 Ta at 2.29 Å and 5 O at 2.49 to 2.75 Å. One Ta lies on a 7-fold site of Hf, with 6 O at 2.01 to 2.25 Å and 1 F at 2.29 Å. Those two atoms are 2.29 Å apart.", "relaxation_is_a_rough_one_from_an_extended_curve_in": "r²SCAN", "relaxation_energy_eV": {"HSE06": 0.92, "DD-r²SCAN": 0.99, "HISS": 1.07, "r²SCAN": 0.75}, "phonon_energy_meV": {"HSE06": 40, "DD-r²SCAN": 41, "HISS": 46, "r²SCAN": 37}, "Huang_Rhys_factor": {"HSE06": 19.0, "DD-r²SCAN": 20.0, "HISS": 21.0, "r²SCAN": 16.0}}], "electron_capture": {"reaction": "F_O–Ta_Hf(+2) + e⁻ → F_O–Ta_Hf(+1)", "centre": "attractive", "energy_released_eV": {"HSE06": 1.14, "DD-r²SCAN": 1.54, "HISS": 1.53, "r²SCAN": 0.72}, "barrier_rests_on_an_extended_curve_in": "HSE06, DD-r²SCAN, HISS and r²SCAN", "barrier_on_the_curves_eV": {"HSE06": 0.01, "DD-r²SCAN": 0.09, "HISS": 0.05, "r²SCAN": 0.0}, "Marcus's_barrier_eV": {"HSE06": 0.01, "DD-r²SCAN": 0.06, "HISS": 0.05, "r²SCAN": 0.0}, "emitted_light_eV": {"HSE06": 0.22, "DD-r²SCAN": 0.55, "HISS": 0.46}, "absorbed_light_that_frees_the_carrier_eV": {"HSE06": 2.16, "DD-r²SCAN": 2.6, "HISS": 2.63, "r²SCAN": 1.63}, "doubts_on_the_cross_section": "A value over 2.4e-14 cm² passes what s-wave scattering allows at 300 K, so it only shows that the capture is very fast.", "direct_multiphonon_cross_section_at_300_K_cm²": {"HSE06": 4.2e-14, "DD-r²SCAN": 7e-15, "HISS": 1.3e-14, "r²SCAN": 5.4e-14}, "its_range_among_the_hybrids_in_decades": 0.8, "in_HSE06": {"coupling_eV_per_u½Å": 0.016, "coupling_taken_at": "F_O–Ta_Hf(+1)", "Sommerfeld_factor_at_300_K": 18.0, "coefficient_at_300_K_cm³_per_s": 3.6e-07, "cross_section_cm²": {"150 K": 8.3e-14, "450 K": 2.7e-14}, "its_activation_energy_near_300_K_eV": -0.03}}, "hole_capture": {"reaction": "F_O–Ta_Hf(+1) + h⁺ → F_O–Ta_Hf(+2)", "centre": "repulsive", "energy_released_eV": {"HSE06": 4.48, "DD-r²SCAN": 4.79, "HISS": 4.96, "r²SCAN": 3.74}, "barrier_on_the_curves_eV": {"HSE06": "over 2.5", "DD-r²SCAN": "over 2.5", "HISS": "over 2.5"}, "Marcus's_barrier_eV": {"HSE06": "over 2.5", "DD-r²SCAN": "over 2.5", "HISS": "over 2.5", "r²SCAN": "over 2.5"}, "emitted_light_eV": {"HSE06": 3.46, "DD-r²SCAN": 3.73, "HISS": 3.86, "r²SCAN": 2.84}, "its_width_at_0_K_eV": {"HSE06": 0.55, "DD-r²SCAN": 0.56, "HISS": 0.58, "r²SCAN": 0.52}, "absorbed_light_that_frees_the_carrier_eV": {"HSE06": 5.4, "DD-r²SCAN": 5.78, "HISS": 6.03}, "doubts_on_the_cross_section": "In HSE06 the capture releases over three times its relaxation energy, where one vibration gives far too little, and other routes usually take over.", "direct_multiphonon_cross_section_at_300_K_cm²": {"HSE06": "under 1e-24", "DD-r²SCAN": "under 1e-24", "HISS": "under 1e-24", "r²SCAN": "under 1e-24"}, "in_HSE06": {"coupling_eV_per_u½Å": 0.014, "coupling_taken_at": "F_O–Ta_Hf(+1)", "Sommerfeld_factor_at_300_K": 0.016}}, "agreement_between_methods": {"the_level_lies": {"in the gap's upper half": "HSE06, DD-r²SCAN, HISS and r²SCAN"}, "the_lower_barrier_on_the_curves_is": {"the electron's": "HSE06, DD-r²SCAN, HISS and r²SCAN"}, "the_electron's_capture_is": {"inverted": "HSE06, DD-r²SCAN and HISS", "not inverted": "r²SCAN"}, "the_hole's_capture_is": {"inverted": "HSE06, DD-r²SCAN, HISS and r²SCAN"}, "range_of_λ_among_the_hybrids_as_percent_of_its_mean": 11}, "atoms_in_HSE06": {"orbital_that_takes_the_carrier": "By Löwdin's projections at x = 0.5 and one k-point, which can make like atoms differ, it has 68% on Ta1 (mostly d), and 2% on the half of the atoms that is furthest from the defect.", "bonds_and_near_distances_that_change_most_Å_from_+2_to_+1": ["Zr3–O6 2.344 → 2.225", "Hf3–O1 2.308 → 2.194", "O1–Ta1 1.904 → 2.011", "Zr2–O1 2.259 → 2.154", "O5–Ta1 2.149 → 2.249", "O3–Hf2 2.432 → 2.340"], "columns": "atom | place at x = 0, in Å from the defect's middle | move to x = 1, in Å | moments at x = 0 and 1, in μB | Bader charges likewise", "nearest_atoms": ["F1 | 0.94 -0.56 -0.37 | -0.03 -0.07 -0.08 | 0.00 0.02 | -0.82 -0.82", "Ta1 | -0.94 0.56 0.37 | 0.04 -0.04 0.03 | 0.00 0.70 | 3.11 2.70", "O1 | -1.63 -1.06 -0.37 | -0.06 -0.09 -0.04 | 0.00 0.03 | -1.31 -1.36", "O2 | -2.17 1.46 1.56 | -0.04 0.01 0.04 | 0.00 0.03 | -1.33 -1.36", "O3 | 0.11 1.66 -0.93 | 0.06 0.04 -0.01 | 0.00 0.02 | -1.34 -1.37", "O4 | -0.33 -0.51 1.98 | 0.03 -0.01 0.03 | 0.00 0.01 | -1.34 -1.35", "Hf1 | 1.87 -2.35 0.36 | 0.00 -0.01 0.00 | 0.00 0.00 | 2.80 2.79", "O5 | -2.44 1.45 -0.89 | 0.00 0.04 -0.04 | 0.00 0.01 | -1.36 -1.37", "O6 | 0.40 1.79 1.53 | -0.02 0.10 0.08 | 0.00 0.03 | -1.37 -1.38", "Zr1 | 1.51 0.52 -2.33 | -0.01 0.01 0.00 | 0.00 0.01 | 2.75 2.74", "O7 | 3.48 -1.20 -0.42 | 0.00 -0.01 0.01 | 0.00 0.00 | -1.38 -1.38", "O8 | 0.24 -3.15 -0.93 | 0.00 -0.03 0.00 | 0.00 0.00 | -1.39 -1.39", "Zr2 | -1.14 -2.22 -2.25 | -0.02 0.02 0.03 | 0.00 0.01 | 2.75 2.74", "Zr3 | -1.16 2.88 2.90 | -0.01 -0.02 -0.02 | 0.00 0.01 | 2.75 2.74", "Hf2 | 1.82 2.85 0.33 | -0.03 -0.02 -0.01 | 0.00 0.01 | 2.78 2.78", "Zr4 | -1.17 -2.21 2.87 | -0.01 -0.01 0.01 | 0.00 0.01 | 2.76 2.75", "Hf3 | -3.49 -2.22 0.35 | 0.03 0.02 -0.02 | 0.00 0.01 | 2.79 2.78"]}, "curves_in_HSE06": {"columns": "x | Q in u½Å | the cell's energy in eV above its own minimum, of F_O–Ta_Hf(+2) | of F_O–Ta_Hf(+1). Brackets mark a point that the curve leaves out, as one charge's electrons are changing their state there or before it, and a dash one that wasn't obtained.", "points": ["-1.76 | -3.32 | 2.614 | –", "-1.31 | -2.48 | 1.411 | –", "-0.87 | -1.65 | 0.609 | –", "-0.43 | -0.81 | 0.145 | (1.025)", "0.00 | 0.00 | 0.000 | (0.635)", "0.25 | 0.47 | 0.047 | 0.372", "0.50 | 0.94 | 0.187 | 0.169", "0.75 | 1.41 | 0.418 | 0.043", "1.00 | 1.89 | 0.736 | 0.000", "1.45 | 2.74 | 1.535 | 0.144", "1.92 | 3.62 | 2.655 | 0.604", "2.40 | 4.52 | 4.100 | 1.404", "2.90 | 5.46 | 5.935 | 2.605"]}, "host_crystal": {"primitive_cell_Å": ["0.0000 5.0511 0.0000", "-0.0077 0.0000 5.0781", "5.2654 0.0000 -0.0080"], "supercell_matrix": [[-2, 1, -1], [1, -2, -1], [-1, -2, 1]], "nearest_image_Å": 12.5, "means_over_directions_in_r²SCAN": {"optical_permittivity": 4.88, "static_permittivity": 23.6, "mean_longitudinal_optical_phonon_meV": 83}, "masses_of_one_band_and_valley_in_HSE06": {"electron": {"density_of_states": 1.8, "harmonic_mean": 1.8}, "hole": {"density_of_states": 2.5, "harmonic_mean": 1.7}}}, "notes_on_the_results": {"notes_with_values_in_HSE06_unless_they_name_another_method": ["This F_O–Ta_Hf(+1) lies 0.03 eV above the lowest that was found at that charge. The level between the two charges' lowest states is at 4.45 eV from the valence band's edge.", "In the search for starts this pair at +2 and +1 lay above its separated parts at every Fermi level, so there it isn't bound, and would last only while they can't move.", "In HSE06 the carrier changes its orbital on the defect between the minima. The curves keep to one orbital, so barriers beyond that change are less sure."]}, "run_times": ["HSE06 relaxation and search for lower electronic states in our DFT code, 3 runs (144 atoms): 28 to 83 s each on one H100.", "HSE06 in our DFT code: both charges' relaxations, the points of both curves, and the searches for lower electronic states (144 atoms): 339 s on one H100.", "HSE06 relaxation of the perfect supercell, and band edges in the primitive cell, in our DFT code (144 atoms): 24 s on one H200.", "HSE06 electron–phonon couplings with the band edges in our DFT code (144 atoms): 178 s on one H100.", "DD-r²SCAN in our DFT code: both charges' relaxations, the points of both curves, and the searches for lower electronic states (144 atoms): 334 s on one H100.", "DD-r²SCAN relaxation of the perfect supercell, and band edges in the primitive cell, in our DFT code (144 atoms): 31 s on one H200.", "HISS in our DFT code: both charges' relaxations, the points of both curves, and the searches for lower electronic states (144 atoms): 356 s on one H100.", "HISS relaxation of the perfect supercell, and band edges in the primitive cell, in our DFT code (144 atoms): 34 s on one H200.", "r²SCAN in our DFT code: both charges' relaxations, the points of both curves, and the searches for lower electronic states (144 atoms): 1,166 s on 32 vCPUs (AMD EPYC 9755).", "r²SCAN relaxation of the perfect supercell, and band edges in the primitive cell, in our DFT code (144 atoms): 30 s on 32 vCPUs (AMD EPYC)."]}